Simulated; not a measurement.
{"formula": "SnGe3Te4", "space_group": "R3m", "property": "Seebeck coefficient against doping and temperature", "of": {"carriers": "holes"}, "method": {"name": "Boltzmann equation at a constant relaxation time, on r²SCAN's bands with spin–orbit coupling and without rVV10", "program": "The DFT code and BoltzTraP2 26.3.1", "known_error": "In our tests on six undoped semimetals at 300 K, it had the wrong sign in four, and missed the measured coefficients by 9 to 177 μV/K. In later tests with the DFT code on ScAs and WSi₂, whose bands overlap by over 1 eV, it had the right signs, and missed their small coefficients by up to 7 μV/K. In our tests on 18 doped crystals with gaps under 1 eV in r²SCAN, it missed 76 measured coefficients by 24 μV/K in the median, and nine in ten by under 100."}, "notes": ["BoltzTraP2 interpolated the bands from 296 k-points that symmetry leaves distinct, and misses further points near the edges by about 5 meV.", "The undoped values hang on the gap, and the coefficient above all on the assumption that electrons and holes have the same relaxation time.", "Each mass is that of one parabolic band with as many holes and the same conductivity or Seebeck coefficient. Those are of the holes alone, and count the undoped crystal's own among them.", "The values without an axis are for grains of all orientations side by side.", "While one sign of carrier conducts, the coefficient depends on how the relaxation time changes with energy, and not on its length. The second set of values has scattering in proportion to the density of states, which in doped crystals missed measurements by more, nearly always falling short, and sometimes had the wrong sign.", "Doping only moves the Fermi level in the static crystal's bands, which is crude at 10²¹ per cm³. Phonon drag and polarons are left out, and whether the crystal can be so doped or so heated isn't calculated.", "The remaining notes are on the crystal's structure and ground state.", "The ground state's two gaps alone don't show whether spin–orbit coupling has inverted the bands."], "caution": "Some of these results are doubtful; see the notes after them.", "structure": {"cell": {"a": 8.494, "c": 11.069}, "sites": [["Sn", "3a", 0, 0, 0], ["Ge", "9b", 0.1666, 0.8334, 0.315], ["Te", "3a", 0, 0, 0.5189], ["Te", "9b", 0.1694, 0.8306, 0.8517]], "relaxed_in": "r²SCAN+rVV10", "starting_structure": "an ordered model of a disordered alloy, made by putting other elements into a structure from the Materials Project or the Crystallography Open Database and relaxing it with the learned potential PET-OMat"}, "values": {"net_doping_per_cm3": [1e+18, 1e+19, 1e+20, 1e+21], "seebeck_coefficient_microvolt_per_K": {"300 K": [172, 80, 108, null], "600 K": [65, 189, 172, null], "900 K": [50, 132, 212, null]}, "seebeck_coefficient_with_scattering_by_density_of_states_microvolt_per_K": {"300 K": [115, 4, -6, null], "600 K": [103, 50, -6, null], "900 K": [75, 67, 18, null]}, "seebeck_coefficient_by_axis_microvolt_per_K": {"a": {"300 K": [182, 86, 114, null], "600 K": [117, 214, 180, null], "900 K": [102, 177, 222, null]}, "c": {"300 K": [158, 68, 90, null], "600 K": [-9, 141, 149, null], "900 K": [-42, 40, 186, null]}}, "conductivity_over_relaxation_time_1e18_per_ohm_m_s": {"300 K": [0.26, 1.6, 9.9, null], "600 K": [0.73, 1.5, 9.9, null], "900 K": [2.3, 2.6, 9.6, null]}, "conductivity_over_relaxation_time_by_axis_1e18_per_ohm_m_s": {"a": {"300 K": [0.23, 1.5, 11, null], "600 K": [0.65, 1.4, 11, null], "900 K": [2.2, 2.6, 11, null]}, "c": {"300 K": [0.33, 1.8, 7.7, null], "600 K": [0.9, 1.5, 7.6, null], "900 K": [2.5, 2.6, 7.3, null]}}, "undoped_seebeck_coefficient_microvolt_per_K": {"300 K": 54, "600 K": 25, "900 K": 40}, "undoped_seebeck_coefficient_with_scattering_by_density_of_states_microvolt_per_K": {"300 K": 197, "600 K": 108, "900 K": 75}, "undoped_seebeck_coefficient_by_axis_microvolt_per_K": {"a": {"300 K": 109, "600 K": 80, "900 K": 92}, "c": {"300 K": -7, "600 K": -49, "900 K": -52}}, "undoped_conductivity_over_relaxation_time_1e18_per_ohm_m_s": {"300 K": 0.095, "600 K": 0.7, "900 K": 2.3}, "undoped_conductivity_over_relaxation_time_by_axis_1e18_per_ohm_m_s": {"a": {"300 K": 0.075, "600 K": 0.61, "900 K": 2.2}, "c": {"300 K": 0.13, "600 K": 0.89, "900 K": 2.5}}, "undoped_carriers_of_each_sign_per_cm3": {"300 K": 2.4e+17, "600 K": 2.8e+18, "900 K": 1.3e+19}, "fermi_level_below_the_valence_band_top_eV": {"300 K": [0.02, 0.13, 0.29, null], "600 K": [0.01, 0.09, 0.26, null], "900 K": [0.02, 0.05, 0.21, null]}, "conductivity_mass_in_electron_masses": {"300 K": [0.11, 0.18, 0.29, null], "600 K": [0.18, 0.21, 0.28, null], "900 K": [0.25, 0.26, 0.3, null]}, "seebeck_mass_in_electron_masses": {"300 K": [0.088, 0.13, 0.85, null], "600 K": [0.19, 0.26, 0.81, null], "900 K": [0.5, 0.54, 0.82, null]}, "highest_power_factor_over_relaxation_time_1e10_W_per_m_K2_s": {"300 K": 14, "600 K": 41, "900 K": 64}, "doping_at_that_power_factor_per_cm3": {"300 K": 4e+20, "600 K": 3e+20, "900 K": 4e+20}, "seebeck_coefficient_at_that_power_factor_microvolt_per_K": {"300 K": 60, "600 K": 115, "900 K": 142}, "with_a_coefficient_of_at_least_100_microvolt_per_K": {"highest_power_factor_over_relaxation_time_1e10_W_per_m_K2_s": {"300 K": 13}, "doping_at_that_power_factor_per_cm3": {"300 K": 1e+20}, "seebeck_coefficient_at_that_power_factor_microvolt_per_K": {"300 K": 101}}, "gap_of_these_bands_eV": 0.11}, "ground_state": {"method": "r²SCAN+rVV10", "program": "dft", "energy_above_hull_meV_per_atom": 38, "magnetic_order": "none"}, "notes_on_the_results": {"notes": ["The undoped crystal's own electrons and holes change the coefficient by 10 μV/K or more up to 10¹⁸ per cm³ at 300 K, up to 10¹⁹ at 600 K and up to 10¹⁹ at 900 K, and the second set's often at heavier doping and lower temperature too. Those values hang on the gap, and on giving electrons and holes the same relaxation time. r²SCAN usually makes a gap too narrow. HSE06 gives these bands a gap of 0.17 eV.", "The bands have a gap of 0.11 eV, against a gap of 0.11 eV without spin–orbit coupling. A narrow gap or an overlap can change much with the method, and these results with it.", "Within 0.3 eV of their top, the valence bands have maxima at the zone-boundary point k = (0, 0, 1.5) (one valley) and at a point near k = (0.02, 0.3, 0.82) (6 valleys, with one spin, 0.28 eV lower). Here k is in the reciprocal axes of the conventional cell. Valleys with a barrier of under 15 meV between them count as one. Where the coupling parts the spins, a valley that is named for a point may lie beside it.", "A null Seebeck coefficient at one doping is where the Fermi level would lie over 0.5 eV beyond the gap, which wasn't calculated.", "The highest power factor is sought among the dopings of 10¹⁷ to 10²¹ per cm³ that give the coefficient the carriers' own sign, and leave the Fermi level within 0.5 eV of the gap. At 300 K its coefficient is under 100 μV/K in size, so the carriers' own conduction of heat would leave a poor thermoelectric.", "The remaining notes are on the crystal's structure and ground state.", "In r²SCAN+rVV10, a gap as narrow as this crystal's is often half the real one, or less."]}, "run_times": {"this_property": ["r²SCAN single point, 2 runs (8 atoms): 8 s (196 k-points) and 11 s (50 k-points) on 4 vCPUs.", "r²SCAN single point with band energies, 2 runs (8 atoms, 108 k-points): 21 s (bands at 28 k-points) and 23 s (bands at 69 k-points) on 4 vCPUs (Intel Xeon).", "r²SCAN+SOC single point with band energies (8 atoms, 108 k-points, bands at 28 k-points): 70 s on 4 vCPUs (Intel Xeon 6975P-C).", "r²SCAN+SOC single point with band energies, 3 runs (8 atoms, 108 k-points): from 15 s (bands at 18 k-points) to 64 s (bands at 156 k-points) on 16 vCPUs (AMD EPYC), summing to 2.0 min.", "BoltzTraP2, band interpolation and Boltzmann transport (8 atoms, 24 bands, 296 irreducible k-points): 17 s on 4 vCPUs (AMD EPYC).", "BoltzTraP2, band interpolation and search for valleys (8 atoms, 24 bands, 296 irreducible k-points): 12 s on 4 vCPUs (AMD EPYC).", "Together these used 44 vCPU-minutes."]}}